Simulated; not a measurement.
{"formula": "La5Au2Ge2", "space_group": "Cmce", "property": "electric field gradients and quadrupole couplings", "method": {"name": "r²SCAN", "program": "dft", "known_error": "These runs use's own PAW data, which differ from the ground state's."}, "notes": ["The gradients are for atoms at rest. Vzz is the tensor's principal value of largest size. A coupling is the size of eQVzz/h, for the isotope's tabulated quadrupole moment Q (Stone, IAEA, INDC(NDS)-0833, 2021). A site's number counts its element's sites in the structure's order.", "Spin–orbit coupling is left out, which can move the gradients at and beside Au. In our tests it moved some heavy elements' by next to nothing, and Bi's in Bi₂Se₃ by over half."], "caution": "Some of these results are doubtful; see the notes after them.", "values": {"sites": {"La1": {"Vzz_1e21_V_per_m2": 12.2, "asymmetry": 0.17, "isotope": "139La", "quadrupole_coupling_size_MHz": 60.8, "highest_NQR_line_MHz": 13.0}, "La2": {"Vzz_1e21_V_per_m2": -4.88, "asymmetry": 0.38, "isotope": "139La", "quadrupole_coupling_size_MHz": 24.3, "highest_NQR_line_MHz": 5.13}, "Au": {"Vzz_1e21_V_per_m2": -4.41, "asymmetry": 0.09, "Vzz_axis": "at 23° to its shortest bond (to La)", "isotope": "197Au", "quadrupole_coupling_size_MHz": 58.4, "highest_NQR_line_MHz": 29.2}, "Ge": {"Vzz_1e21_V_per_m2": 9.3, "asymmetry": 0.34, "isotope": "73Ge", "quadrupole_coupling_size_MHz": 44.1, "highest_NQR_line_MHz": 7.28}}}, "structure": {"cell": {"a": 15.745, "b": 8.149, "c": 8.132}, "sites": [["La", "4a", 0, 0, 0], ["La", "16g", 0.1363, 0.1724, 0.3361], ["Au", "8d", 0.2026, 0, 0], ["Ge", "8f", 0, 0.1289, 0.6295]], "relaxed_in": "r²SCAN", "starting_structure": "a calculated one from the Alexandria database"}, "ground_state": {"method": "r²SCAN", "program": "dft", "energy_above_hull_meV_per_atom": 66, "magnetic_order": "none"}, "notes_on_the_results": {"notes": ["Among the atoms of Au, Vzz lies along 2 different directions.", "By Löwdin's projections in the DFT code, Au's d orbitals hold 9.58 electrons, and dxy + dx²−y² − (dxz + dyz)/2 − dz² is −0.02, with z along the axis of Vzz. These counts move charge from anions to cations, so they compare only between sites with like neighbours, and to about 0.03 electron. A positive imbalance makes Vzz more positive, but uneven p orbitals, which aren't counted, often outweigh it.", "The gradient at Au is less sure than the known error says. Those of linear gold(I) were 11 to 38% too small, and those of square-planar gold(III) up to 1.9 mm/s off, most of all where the measured one is near zero.", "At La1, La2 and Ge, a coarser mesh of k-points may change the gradient by up to a quarter, or by 0.04 × 10²¹ V/m² where it is small."]}, "run_times": {"this_property": ["r²SCAN single point with electric field gradients (18 atoms, 360 k-points): 3.2 min on 4 vCPUs (Intel Xeon).", "r²SCAN single point with electric field gradients on a coarser k-mesh as a check (18 atoms, 200 k-points): 64 s on 4 vCPUs (Intel Xeon).", "r²SCAN single point (18 atoms, 200 k-points): 30 s on 16 vCPUs (Intel Xeon).", "Together these used 25 vCPU-minutes."]}}